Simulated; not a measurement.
{"formula": "Ag2FeF6", "space_group": "C2/m", "property": "surface energy and work function", "of": {"face": "(0 1 0)", "termination": "Ag, with 2 F at 0.18 Å beneath it as cut"}, "method": {"name": "r²SCAN on a slab", "program": "dft", "known_error": "In our r²SCAN tests on four faces of Fe and Ni, work functions were 0.25 to 1.0 eV too low, and Fe's mean surface energy matched measurement; other magnets' are untested."}, "notes": ["The slab was started in the crystal's magnetic order, and no other was tried at the face.", "The surface stress is rough: in our test on one face of a metal, it went from 0.8 to 1.9 N/m with the mesh and the thickness.", "The moments are sizes, for each element's outermost atoms, however deep those lie. Each is within a sphere whose radius is about 0.4 of its atom's shortest bond, so a change in that bond at the face changes the value by that alone.", "The cut breaks 15.5 Ag–F (2.39 Å) bonds per nm², for the two new faces together.", "The slab's atoms weren't shaken in DFT, so any distortion that orders the orbitals at the face may have been missed. In our tests with a U on six faces whose ions have a choice of orbitals, shaking lowered two surface energies, by 12 and 23%.", "The slab is bare and stoichiometric. A learned potential (PET-OMat) chose its cut and starting positions, from which r²SCAN relaxed it. A reconstruction may have been missed, and no other thickness was tried.", "The remaining notes are on the crystal's structure and ground state.", "Without a U, r²SCAN can turn an insulating oxide or halide with moments into a metal.", "r²SCAN can give a metal moments that are too large, or that the real one lacks, and can choose the wrong order."], "caution": "Some of these results are doubtful; see the notes after them.", "structure": {"cell": {"a": 5.426, "b": 9.425, "c": 4.766, "beta": 91.89}, "sites": [["Ag", "4g", 0, 0.3372, 0], ["Fe", "2c", 0, 0, 0.5], ["F", "4i", 0.2801, 0, 0.2762], ["F", "8j", 0.1504, 0.1438, 0.7304]], "relaxed_in": "r²SCAN", "starting_structure": "a calculated one, made by putting other elements into a structure from the Materials Project or the Crystallography Open Database and relaxing it with the learned potential PET-OMat", "slab": {"atoms": 27, "thickness_A": 14.1, "surface_cell": {"a": 4.77, "b": 5.43, "gamma": 91.9}}}, "values": {"surface_energy_J_per_m2": 0.37, "work_function_eV": 6.23, "tensile_surface_stress_averaged_over_directions_N_per_m": 0.6, "outer_atoms_move_out_from_slab_middle_A": {"Ag": -0.09}, "moment_within_spheres_of_topmost_atoms_μB": {"Fe": 3.74}, "their_moment_within_spheres_in_the_crystal_μB": {"Fe": 3.74}}, "ground_state": {"method": "r²SCAN", "program": "dft", "energy_above_hull_meV_per_atom": 26, "magnetic_order": "ferromagnetic"}, "notes_on_the_results": {"notes": ["The atoms of so soft a crystal can stay where the learned potential left them, with forces under the limit, so the outer atoms' moves are unsure.", "In r²SCAN+U (U = 2.5 eV on Fe) the crystal is a metal. Here it's relaxed and cut without the U, which our slabs keep only for closed shells, or for magnets with a clear gap. The slab's d or f electrons may still have settled in other orbitals than the crystal's, which isn't checked directly.", "The remaining notes are on the crystal's structure and ground state.", "Another structure of this formula, one from OQMD in space group P4_2/mnm, lies 10 meV per atom below the crystal."]}, "run_times": {"this_property": ["The learned potential PET-OMat, first guess at the structure, which DFT may not use (9 atoms): 9 s on 4 vCPUs (Intel Xeon).", "The learned potential PET-OMat, screening and relaxations of candidate slabs, 3 runs (at most 96 atoms): from 91 s (1 face) to 5.5 min (14 faces) on 16 vCPUs, summing to 8.8 min.", "r²SCAN relaxation in a fixed cell, 3 runs (spin-polarised, cell with vacuum): from 49 s (27 atoms, 56 k-points, 5 steps) to 2.6 min (54 atoms, 28 k-points, 7 steps) on 16 vCPUs (AMD EPYC), summing to 5.4 min.", "r²SCAN single point, 6 runs (spin-polarised): from 44 s (9 atoms, 1,680 k-points) to 3.3 min (54 atoms, 60 k-points, cell with vacuum) on 16 vCPUs (AMD EPYC), summing to 9.8 min.", "Together these used 6.4 vCPU-hours.", "These runs were for 3 cuts of its faces together."]}}